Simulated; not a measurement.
{"formula": "Pr2Ni3Ge5", "space_group": "Ibam", "property": "relaxed structure and formation energy", "method": {"name": "r²SCAN", "program": "our DFT code", "known_error": "On compounds of trivalent lanthanides with 4f in the core in our tests, it missed measured volumes by 1.5% and five formation enthalpies by 0.1 eV per atom on average. Its competing phases and elements may have used any of our builds. Put on one zero, their energies agreed within 0.13 meV per atom in nine of ten, but about one magnetic run in fifty ended in another state."}, "notes": ["A learned potential took the relaxation's first steps, and DFT finished it. No distortion of lower symmetry was looked for, except any that an order of spins or orbitals brings, so the crystal may be unstable against one.", "The hull is built from a list of measured and predicted phases of these elements, in the same method. Most of those were relaxed by a learned potential and then loosely by DFT, which in a few left the potential's cell as it was.", "The states at the Fermi level are averaged over about 0.1 eV.", "A label such as Ni1 counts that element's sites, in the structure's order.", "The formation energy is relative to double hcp Pr, ferromagnetic fcc Ni and diamond Ge.", "Pr is calculated as trivalent, with its 4f electrons held in the core, so their moment and levels are left out. Its PAW file is pslibrary's, regenerated with an added f projector that was set by agreement with VASP.", "Holding 4f in the core leaves false steps in formation energy from one lanthanide to the next. The energy above the hull mostly cancels these steps. A frozen 4f shell overstates the lanthanides' contraction."], "structure": {"cell": {"a": 9.787, "b": 11.806, "c": 5.979}, "sites": [["Pr", "8j", 0.2388, 0.3684, 0], ["Ni", "4a", 0, 0, 0.25], ["Ni", "8j", 0.1092, 0.6334, 0], ["Ge", "4b", 0.5, 0, 0.25], ["Ge", "8g", 0, 0.2379, 0.25], ["Ge", "8j", 0.1513, 0.1032, 0]], "relaxed_in": "r²SCAN", "before_relaxation": {"source": "a calculated one from the Materials Project", "space_group": "Ibam", "cell": {"a": 9.789, "b": 11.756, "c": 5.935}, "sites": [["Pr", "8j", 0.2407, 0.3668, 0], ["Ni", "4a", 0, 0, 0.25], ["Ni", "8j", 0.112, 0.6306, 0], ["Ge", "4b", 0.5, 0, 0.25], ["Ge", "8g", 0, 0.242, 0.25], ["Ge", "8j", 0.1512, 0.1023, 0]]}}, "values": {"formation_energy_eV_per_atom": -0.666, "energy_above_hull_meV_per_atom": 12, "band_gap_eV": 0.0, "states_at_fermi_level_per_eV_per_atom": 0.3, "unenhanced_sommerfeld_coefficient_mJ_per_K2_per_mol_of_atoms": 0.71, "density_g_per_cm3": 7.89, "volume_Å3_per_atom": 17.27, "magnetic_order_without_4f_moments": "none", "dimensions_of_bonding": 3, "is_polar": false, "nearest_neighbours_Å": {"Ni–Ge": 2.37, "Pr–Ge": 2.97}, "neighbours": {"Pr": "10 Ge at 2.97 to 3.25 Å and 7 Ni at 3.15 to 3.41 Å", "Ni1": "6 Ge (4 at 2.43 and 2 at 2.81 Å), 2 Ni at 2.99 Å and 4 Pr at 3.34 Å", "Ni2": "5 Ge (1 at 2.37, 2 at 2.38 and 2 at 2.42 Å) and 5 Pr at 3.15 to 3.41 Å", "Ge1": "4 Ni at 2.42 Å, 4 Ge (2 at 2.99 and 2 at 3.09 Å) and 4 Pr at 3.18 Å", "Ge2": "3 Ni (2 at 2.38 and 1 at 2.81 Å), 2 Ge at 2.64 Å and 4 Pr (2 at 3.17 and 2 at 3.22 Å) [3 more Ge at 2.99 to 3.09 Å]", "Ge3": "3 Ni (1 at 2.37 and 2 at 2.43 Å), 2 Ge at 2.64 Å and 4 Pr (1 at 2.97, 2 at 3.19 and 1 at 3.25 Å)"}, "lowest_mixture_of_other_formulas": [{"formula": "PrNiGe2", "space_group": "Cmcm", "share_of_atoms": 0.8, "formation_energy_eV_per_atom": -0.782, "structure_is_from": "the Materials Project"}, {"formula": "NiGe", "space_group": "Pnma", "share_of_atoms": 0.2, "formation_energy_eV_per_atom": -0.263, "structure_is_from": "the Materials Project"}], "energy_above_that_mixture_meV_per_atom": 12}, "measured": ["The measured magnetic order of its Pr atoms is antiferromagnetic, at low temperature (quoted by Anand et al., arXiv:1206.6549, 2012). The calculation holds the 4f electrons of Pr in the core, and so leaves out their moments.", "The measured Néel temperature of its Pr atoms is 8.5 K (quoted by Anand et al., arXiv:1206.6549, 2012). The calculation holds the 4f electrons of Pr in the core, and so leaves out their moments.", "A real order can be non-collinear, or repeat over a longer distance than any of the few arrangements that are calculated."], "notes_on_the_results": {"notes": ["No other structure of this formula was found to lie lower.", "The relaxed crystal is itself among the listed phases, one from the Materials Project, and the Materials Project or the COD lists a sample in its space group.", "No lower state came from starting with parallel spins."]}, "run_times": {"relaxation_and_ground_state": ["The learned potential PET-OMat, first guess at the structure, which DFT may not use (20 atoms): 17 s on 4 vCPUs (AMD EPYC).", "Our DFT code, r²SCAN single point, 5 runs (20 atoms): from 27 s (96 k-points, light settings) to 68 s (96 k-points, spin-polarised, light settings) on 4 vCPUs, summing to 3.7 min.", "Our DFT code, r²SCAN relaxation (20 atoms, 144 k-points, 5 steps): 95 s on 4 vCPUs (Intel Xeon Platinum 8488C).", "Our DFT code, r²SCAN single point with band energies (20 atoms, 144 k-points, bands at 137 k-points): 86 s on 4 vCPUs (Intel Xeon 6975P-C).", "Together these used 28 vCPU-minutes."]}}